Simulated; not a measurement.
{"formula": "Nb2MoRh", "space_group": "P4/mmm", "property": "surface energy and work function", "of": {"face": "(1 0 1)", "termination": "half a plane of Mo, with Nb at 0.73 Å beneath it as cut"}, "method": {"name": "r²SCAN on a slab", "program": "dft", "known_error": "In our r²SCAN tests, work functions were 0.2 eV too low on average and up to 0.7 (37 faces of 16 crystals), and five elements' mean surface energies within 21% of measurement; compounds' are untested."}, "notes": ["The surface stress is rough: in our test on one face of a metal, it went from 0.8 to 1.9 N/m with the mesh and the thickness.", "The cut leaves half of one plane on each side, and a face that ends in a whole plane can have very different values.", "The cut breaks 17.6 Nb–Mo (2.75 Å), 17.6 Nb–Rh (2.79 Å), 13.2 Nb–Nb (3.22 Å), 8.8 Mo–Mo (3.22 Å), 4.4 Mo–Rh (3.15 Å) and 4.4 Rh–Rh (3.22 Å) bonds per nm², for the two new faces together.", "The slab is bare and stoichiometric. A learned potential (PET-OMat) chose its cut and starting positions, from which r²SCAN relaxed it. A reconstruction may have been missed, and no other thickness was tried."], "values": {"surface_energy_J_per_m2": 2.52, "work_function_eV": 3.75, "tensile_surface_stress_averaged_over_directions_N_per_m": 2.3, "outer_atoms_move_out_from_slab_middle_A": {"Mo": -0.21}}, "structure": {"cell": {"a": 3.217, "c": 6.308}, "sites": [["Nb", "2g", 0, 0, 0.2444], ["Mo", "1c", 0.5, 0.5, 0], ["Rh", "1d", 0.5, 0.5, 0.5]], "relaxed_in": "r²SCAN", "starting_structure": "a calculated one from the Alexandria database", "slab": {"atoms": 40, "thickness_A": 14.3, "surface_cell": {"a": 6.43, "b": 7.08, "gamma": 90.0}}}, "ground_state": {"method": "r²SCAN", "program": "dft", "energy_above_hull_meV_per_atom": 25, "magnetic_order": "none"}, "notes_on_the_results": {"notes": ["Another cut of this face gives 2.59 J/m², as the mean of its two sides."]}, "run_times": {"this_property": ["The learned potential PET-OMat, first guess at the structure, which DFT may not use (4 atoms): 12 s on 4 vCPUs (AMD EPYC).", "The learned potential PET-OMat, screening and relaxations of candidate slabs, 3 runs (at most 112 atoms): from 27 s (1 face) to 2.0 min (14 faces) on 16 vCPUs, summing to 3.1 min.", "r²SCAN relaxation in a fixed cell (8 atoms, 144 k-points, cell with vacuum, 4 steps): 34 s on 4 vCPUs (Intel Xeon).", "r²SCAN relaxation in a fixed cell, 6 runs (cell with vacuum): from 17 s (16 atoms, 64 k-points, 5 steps) to 76 s (40 atoms, 36 k-points, 6 steps) on 16 vCPUs, summing to 4.9 min.", "r²SCAN single point, 7 runs: from 17 s (4 atoms, 3,179 k-points) to 48 s (8 atoms, 1,785 k-points) on 4 vCPUs (Intel Xeon), summing to 4.0 min.", "r²SCAN single point, 7 runs: from 10 s (8 atoms, 1,701 k-points) to 1.7 min (40 atoms, 72 k-points, cell with vacuum) on 16 vCPUs, summing to 5.8 min.", "Together these used 4.0 vCPU-hours.", "These runs were for 7 cuts of its faces together."]}}